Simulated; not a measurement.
{"formula": "GeAsTe3", "space_group": "P-31m", "property": "large polarons", "method": {"name": "r²SCAN+rVV10, by Fröhlich's model and Feynman's solution of it, from the band masses, the Born charges and the vibrations at Γ, with the response to a field in r²SCAN", "program": "dft", "known_error": "In our tests on six simple semiconductors and halides, the electrons' coupling lay within 20% of the value that follows from measurements in five (listed by Devreese, arXiv:cond-mat/0004497) and was half of it in CuCl (whose measured phonon we took from memory), and holes, edges of d or f bands and compounds of Pb, Bi or Po weren't tested."}, "notes": ["Spin–orbit coupling is left out. Where an edge is made of the levels of As or Te, other than s levels, it can change that carrier's mass severalfold, and the other values change with the mass.", "Masses are in electron masses, at the polar phonons' energy from each band edge, and α is the Fröhlich coupling. The model leaves out short-range forces, which can trap a carrier whatever its α.", "Here k is in the reciprocal vectors of the cell that is given."], "caution": "Some of these results are doubtful; see the notes after them.", "values": {"electron_frohlich_coupling": 0.326, "electron_polaron_binding_meV": 4.7, "electron_polaron_mass_m_e": 0.091, "hole_frohlich_coupling": 0.887, "hole_polaron_binding_meV": 13, "hole_polaron_mass_m_e": 0.6, "mean_longitudinal_polar_phonon_meV": 15}, "structure": {"cell": {"a": 7.033, "c": 7.112}, "sites": [["Ge", "2e", 0, 0, 0.1668], ["As", "2c", "1/3", "2/3", 0], ["Te", "6k", 0.355, 0, 0.2624]], "relaxed_in": "r²SCAN+rVV10", "starting_structure": "a guess, made by putting other elements into another crystal's structure, and relaxing or resizing it with learned potentials"}, "ground_state": {"method": "r²SCAN+rVV10", "program": "dft", "energy_above_hull_meV_per_atom": 15, "magnetic_order": "none"}, "notes_on_the_results": {"notes": ["ε∞ is 19.72 and ε₀ is 70.1, and 1/ε∞ − 1/ε₀, as a mean over directions, is 0.0345. The longitudinal polar modes that screen most lie between 8 and 18 meV.", "Electrons, at A: the conductivity mass is 0.086, and α uses ⟨√m⟩² = 0.092. Summed over the polar modes, α is 0.33, and with a mean phonon of 14 meV the length √(ħ/2mω) is 53.7 Å. The polaron is bound by 4.7 meV, and its mass is 0.091. By direction and band, the masses run from about 0.066 to 0.21 or more, so one mass stands for them only roughly.", "Holes, at a point near k = (0.09, 0.09, 0.44): the conductivity mass is 0.46, and α uses ⟨√m⟩² = 0.69. Summed over the polar modes, α is 0.89, and with a mean phonon of 15 meV the length √(ħ/2mω) is 19.4 Å. The polaron is bound by 13.2 meV, and its mass is 0.60. With the band's anisotropy, the coupling is taken to add to the polaron's mass as α = 1.44 would in a round band. By direction and band, the masses run from about 0.16 to 2.3 or more, so one mass stands for them only roughly.", "With so narrow a calculated gap, ε∞ and a light band's mass can be far off, and the polarons' values with them.", "The remaining notes are on the crystal's structure and ground state.", "In r²SCAN+rVV10, a gap as narrow as this crystal's is often half the real one, or less."]}, "run_times": {"this_property": ["r²SCAN+rVV10 finite-difference Γ-point phonons with their ground state (10 atoms, 150 k-points): 63 s on 16 vCPUs (AMD EPYC).", "r²SCAN DFPT permittivity and Born charges with their ground state (10 atoms, 150 k-points, further k-points of its own for the field's response): 86 s on 16 vCPUs (AMD EPYC).", "r²SCAN+rVV10 single point with band energies, 2 runs (10 atoms, 81 k-points): 9 s (bands at 56 k-points) and 17 s (bands at 197 k-points) on 16 vCPUs (AMD EPYC).", "r²SCAN+rVV10 single point with band energies, 4 runs (10 atoms, 81 k-points): from 9 s (bands at 1 k-point) to 12 s (bands at 21 k-points) on 4 vCPUs (AMD EPYC), summing to 42 s.", "Together these used 49 vCPU-minutes."]}}